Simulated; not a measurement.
{"formula": "BaSr2Ni", "space_group": "Cmcm", "property": "relaxed structure and formation energy", "method": {"name": "r²SCAN+rVV10", "program": "dft", "known_error": "On layered crystals in our tests, it missed measured formation enthalpies by 0.08 eV per atom and volumes by 1.9% on average. Its competing phases and elements may have used any of our builds. Put on one zero, their energies agreed within 0.13 meV per atom in nine of ten, but about one magnetic run in fifty ended in another state."}, "notes": ["A learned potential took the relaxation's first steps, and DFT finished it. No distortion of lower symmetry was looked for, except any that an order of spins or orbitals brings, so the crystal may be unstable against one.", "The hull is built from a list of measured and predicted phases of these elements, in the same method. Most of those were relaxed by a learned potential and then loosely by DFT, which in a few left the potential's cell as it was.", "In our tests the cohesive energies of 22 transition metals missed by 0.4 eV per atom on average, and a compound carries its elements' errors in proportion.", "The states at the Fermi level are averaged over about 0.1 eV.", "Our list of phases has no other structure of this formula, so none was compared."], "caution": "Some of these results are doubtful; see the notes after them.", "values": {"formation_energy_eV_per_atom": 0.096, "energy_above_hull_meV_per_atom": 115, "cohesive_energy_eV_per_atom": 2.66, "band_gap_eV": 0.0, "states_at_fermi_level_per_eV_per_atom": 0.53, "unenhanced_sommerfeld_coefficient_mJ_per_K2_per_mol_of_atoms": 1.25, "density_g_per_cm3": 3.9, "volume_Å3_per_atom": 39.56, "magnetic_order": "none", "dimensions_of_bonding": 2, "is_polar": false, "nearest_neighbours_Å": {"Ba–Ni": 2.97, "Sr–Ni": 3.18}, "neighbours": {"Ba": "2 Ni at 2.97 Å (89° apart) and 6 Sr (2 at 4.08 and 4 at 4.11 Å)", "Sr": "3 Ni (2 at 3.18 and 1 at 3.71 Å, the nearest two 82° apart), 3 Sr (1 at 3.69 and 2 at 3.91 Å) and 3 Ba (1 at 4.08 and 2 at 4.11 Å)", "Ni": "2 Ba at 2.97 Å and 6 Sr (4 at 3.18 and 2 at 3.71 Å)"}, "lowest_mixture_of_other_formulas": [{"formula": "Sr2Ni3", "space_group": "P-3m1", "share_of_atoms": 0.417, "formation_energy_eV_per_atom": -0.024, "structure_is_from": "OQMD"}, {"formula": "BaSr17", "space_group": "C2/m", "share_of_atoms": 0.315, "formation_energy_eV_per_atom": -0.011, "structure_is_by_analogy": true}, {"formula": "Ba13Sr2", "space_group": "P-1", "share_of_atoms": 0.268, "formation_energy_eV_per_atom": -0.021, "structure_is_from": "Alexandria"}], "energy_above_that_mixture_meV_per_atom": 115}, "structure": {"cell": {"a": 4.179, "b": 14.273, "c": 10.612}, "sites": [["Ba", "4c", 0, 0.0958, 0.25], ["Sr", "8f", 0, 0.3509, 0.076], ["Ni", "4c", 0, 0.7435, 0.25]], "relaxed_in": "r²SCAN+rVV10", "before_relaxation": {"source": "a calculated one from the Alexandria database", "space_group": "Cmcm", "cell": {"a": 4.284, "b": 14.23, "c": 10.587}, "sites": [["Ba", "4c", 0, 0.088, 0.25], ["Sr", "8f", 0, 0.3492, 0.0738], ["Ni", "4c", 0, 0.745, 0.25]]}}, "notes_on_the_results": {"notes": ["The strongest bonds, judged by their lengths, form layers, and the shortest contact between those is Ba–Sr at 4.47 Å.", "The formation energy is relative to bcc Ba, fcc Sr (ferromagnetic in r²SCAN+rVV10, unlike the real metal; the moments lower that metal by about 8 meV per Sr atom) and ferromagnetic fcc Ni.", "No lower state came from starting with parallel spins.", "The Ba–Sr contact of 4.47 Å isn't counted as a bond, but is at most 5% longer than the mean of the bonds in the metals Ba and Sr, so the crystal's bonding may well be three-dimensional after all."]}, "run_times": {"relaxation_and_ground_state": ["The learned potential PET-OMat, first guess at the structure, which DFT may not use (8 atoms): 10 s on 4 vCPUs (AMD EPYC).", "r²SCAN+rVV10 single point, 4 runs (8 atoms): from 18 s (120 k-points, light settings) to 1.9 min (48 k-points, spin-polarised) on 4 vCPUs (Intel Xeon), summing to 3.9 min.", "r²SCAN+rVV10 relaxation, 2 runs (8 atoms): 21 s (144 k-points, 7 steps) and 32 s (288 k-points, 5 steps) on 16 vCPUs (Intel Xeon).", "r²SCAN+rVV10 single point with band energies (8 atoms, 180 k-points, bands at 160 k-points): 19 s on 16 vCPUs (Intel Xeon).", "Together these used 35 vCPU-minutes."]}}